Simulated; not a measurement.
{"formula": "Hf2(CN2)N2", "space_group": "P-3m1", "property": "point defect", "of": {"defect": "interstitial N"}, "method": {"name": "DD-RSH-CAM supercell at one k-point, with the atoms held where r²SCAN left them after a search in PBEsol, and corrected for its size", "program": "VASP 6.6.1, with our DFT code for the band gap and the permittivities, and pydefect 0.10.1 for the correction", "known_error": "This sort of defect wasn't checked systematically, but donors' levels deeper than 0.1 eV were 0.4 eV from measured ones on average, and anion vacancies' 0.2 eV."}, "notes": ["Charges from +3 to −3 were calculated, in a supercell of 63 atoms whose images lie 10.1 Å apart. There, at one mean-value k-point, away from Γ, VASP relaxed 23 defect structures with PBEsol, and then, with r²SCAN, the best at each charge that the defect held. A relaxation stops, often at its first step in the second functional, once it is predicted to gain under 4 meV more in the first or 8 meV in the second, and that gain is counted. One that runs out of steps may have up to 50 meV left. The size correction (after Kumagai and Oba) uses a static permittivity of 16.9 to 18.3 by axis.", "The search stops at a charge of +3, though the defect has more electrons to lose. So a level may be missing where the Fermi level is low.", "Each charge's spin was chosen at a k-point that splits degenerate levels, and in PBEsol unless another came close there, so a higher one may be the true one. Only its likeliest places were calculated, so a lower one may have been missed. Only the nearest neighbours are listed, so longer bonds may be left out.", "The remaining notes are on the crystal's structure and ground state.", "The gap in r²SCAN is typically 20 to 30% too narrow, by our tests."], "caution": "Some of these results are doubtful; see the notes after them.", "values": {"host_band_gap_eV": 3.99, "stable_charges": [3, 2, 1, 0, -1, -2, -3], "further_charges_may_be_stable": true, "transition_levels": [{"charges": "+3/+2", "above_valence_band_eV": 0.98, "below_conduction_band_eV": 3.01}, {"charges": "+2/+1", "above_valence_band_eV": 0.99, "below_conduction_band_eV": 3.0}, {"charges": "+1/0", "above_valence_band_eV": 1.49, "below_conduction_band_eV": 2.49}, {"charges": "0/-1", "above_valence_band_eV": 1.51, "below_conduction_band_eV": 2.48}, {"charges": "-1/-2", "above_valence_band_eV": 2.59, "below_conduction_band_eV": 1.4}, {"charges": "-2/-3", "above_valence_band_eV": 2.94, "below_conduction_band_eV": 1.04}]}, "structure": {"cell": {"a": 3.515, "c": 8.04}, "sites": [["Hf", "2d", "1/3", "2/3", 0.3358], ["C", "1a", 0, 0, 0], ["N", "2c", 0, 0, 0.1524], ["N", "2d", "1/3", "2/3", 0.6057]], "relaxed_in": "r²SCAN", "starting_structure": "a calculated one, made by putting other elements into a structure from the Materials Project or the Crystallography Open Database and relaxing it with the learned potential PET-OMat"}, "ground_state": {"method": "r²SCAN", "program": "our DFT code", "energy_above_hull_meV_per_atom": 0, "magnetic_order": "none"}, "notes_on_the_results": {"notes": ["VASP then ran DD-RSH-CAM on eight of the defect's structures and on the perfect cell, with the atoms held. Those are the states that were stable in r²SCAN or might become so, and the hybrid hasn't tested any other charge. The valence-band top is the perfect cell's highest level, moved by r²SCAN's step from its k-point to the true top, and the gap of 4.0 eV is DD-RSH-CAM's by our DFT code. These values leave out spin–orbit coupling, which hardly changes the ground state's gap. DD-RSH-CAM's share of exact exchange falls from 100% at short range to 17% at long range, which is the inverse of the crystal's electronic permittivity, and is half way between at 0.3 Å. Where a band edge is made of d levels whose shell isn't full, DD-RSH-CAM's gap can be far too wide: by 1 to 3 eV in the monoxides from MnO to NiO (Liu et al., 2020, J. Phys.: Condens. Matter 32, 015502). In our tests it is 0.7 eV too wide in TiO₂, whose shell is empty, and in LiCoO₂, whose cobalt has no moment, it is 6.5 eV where HSE06 gives 4.2.", "As the Fermi level rises through the gap, the defect's charge goes from +3 to +2, then +1, then 0, then −1, then −2, then −3. (+3/+2) lies 0.98 eV above the valence-band top and 3.01 eV below the conduction-band bottom. (+2/+1) lies 0.99 eV above the valence-band top and 3.00 eV below the conduction-band bottom. (+1/0) lies 1.49 eV above the valence-band top and 2.49 eV below the conduction-band bottom. (0/−1) lies 1.51 eV above the valence-band top and 2.48 eV below the conduction-band bottom. (−1/−2) lies 2.59 eV above the valence-band top and 1.40 eV below the conduction-band bottom. (−2/−3) lies 2.94 eV above the valence-band top and 1.04 eV below the conduction-band bottom.", "Counting from the valence-band top, the study from r²SCAN's energies, in HSE06's gap of 3.5 eV, has (+3/+2) at 0.70 eV; (+2/+1) at 0.75 eV; (+1/−1) at 1.04 eV; (−1/−2) at 2.09 eV; (−2/−3) at 2.54 eV. That puts (+3/+2) 2.85 eV, (+2/+1) 2.79 eV, (+1/−1) 2.50 eV, (−1/−2) 1.45 eV and (−2/−3) 1.00 eV below HSE06's conduction-band bottom.", "At a charge of −3, it has 1 C at 1.32 Å and 1 Hf at 2.05 Å. At a charge of −2, with one unpaired electron and 85% of the atoms' spin on two N, it has 1 C at 1.31 Å. At a charge of −1, it has 1 C at 1.30 Å. At a charge of 0, with one unpaired electron and 83% of the atoms' spin on two N, it has 1 C at 1.36 Å and 1 N at 1.46 Å. At a charge of +1, it has 2 N at 1.48 Å.", "At a charge of +3, DD-RSH-CAM leaves a force of 1.3 eV/Å, net of any in the perfect cell, on an atom, so that state might gain up to some tenths of an eV by relaxing.", "The charges +2 and 0 are stable by 0.01 eV at most, which is within this method's error, so they may not all be stable."]}, "run_times": {"this_property": ["Our DFT code, r²SCAN DFPT permittivity and Born charges with their ground state (7 atoms, 144 k-points, further k-points of its own for the field's response): 27 s on 4 vCPUs (AMD EPYC).", "Our DFT code, RPA@r²SCAN dielectric matrix at one q-point with its ground state (7 atoms, 9 k-points, 772 empty bands, 150 eV screening cutoff): 9 s on 4 vCPUs (AMD EPYC).", "Our DFT code, DD-RSH-CAM single point (7 atoms, 144 k-points): 36 s on 16 vCPUs (AMD EPYC).", "Our DFT code, DD-RSH-CAM's screened stand-in single point with band energies (7 atoms, 144 k-points, bands at 1 k-point): 37 s on 16 vCPUs (AMD EPYC).", "Our DFT code, r²SCAN single point (7 atoms, 144 k-points): 6 s on 4 vCPUs (AMD EPYC).", "Our DFT code, HSE06 single point with band energies (7 atoms, 144 k-points, bands at 1 k-point): 23 s on 16 vCPUs (AMD EPYC).", "Our DFT code, r²SCAN single point with band energies (7 atoms, 243 k-points, bands at 4 k-points): 6 s on 4 vCPUs (AMD EPYC).", "Our DFT code, r²SCAN DFPT Γ-point phonons, permittivity and Born charges with their ground state (7 atoms, 144 k-points, further k-points of its own for the field's response): 16 s on 16 vCPUs (AMD EPYC).", "pydefect, finite-size charge corrections, 41 runs: 2 to 5 s each on 4 vCPUs, summing to 1.7 min.", "Its runs, timed or not, include those on the perfect crystal, and the semilocal search for the defect's structures."]}}